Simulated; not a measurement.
{"formula": "Ti3RhP2", "space_group": "P-4m2", "property": "orbital make-up of the electronic states", "method": {"name": "r²SCAN, with Löwdin's projections of the states", "program": "our DFT code", "known_error": "In our tests on 61 crystals, our DFT code and VASP agreed within 0.05 eV on a centre and 1 point on a share nine times in ten, but another choice of orbitals often changes a share by 10 to 60% of itself, and typically moves a centre by 0.1 eV, or by 0.3 for an early metal's d and 0.7 for a metal's p."}, "notes": ["Our DFT code projects the states on free atoms' orbitals, made orthogonal by Löwdin's method, and our own script averages over energy, so counts and shares are approximate.", "A shell's centre is the mean energy of the middle 80% of its filled states, over all its element's atoms, and its marks are the means around their 10% and 90% points. Its count includes its share of the bonds, so a formally empty shell has one too.", "Energies are from the Fermi level, and states are counted down to −12 eV, or −17 for Ti 3d and P 3p. A shell may have gaps between its marks, so its centre is a mean and needn't be a level. Weight in a distant band can pull a mark far out, and the centre too.", "Densities of states are of both spins, and are converged to about 5%, except beside narrow peaks and in dips. Those at the Fermi level are averaged over about 0.1 eV, so beside a steep edge they take in its tail.", "The rest of the states lies in shells that aren't named, such as most elements' outer s, or in no orbital, as between the atoms. Most metals' empty p shells aren't projected on, so their neighbours' counts and shares take in part of that weight."], "values": {"filled_shells": {"Ti 3d": {"electrons_per_atom": 3.0, "centre_eV": -2.41, "lower_mark_eV": -6.3, "upper_mark_eV": -0.3}, "Rh 4d": {"electrons_per_atom": 8.3, "centre_eV": -3.85, "lower_mark_eV": -5.9, "upper_mark_eV": -1.7}, "P 3p": {"electrons_per_atom": 3.9, "centre_eV": -4.76, "lower_mark_eV": -6.6, "upper_mark_eV": -2.3}}, "states_at_the_fermi_level_per_eV_per_atom": 0.74, "mean_states_per_eV_per_atom_in_ranges_from_the_fermi_level": {"−1.5 to 0 eV": 0.58, "−0.3 to 0 eV": 0.66, "0 to 0.3 eV": 0.68, "0 to 1.5 eV": 0.92}, "shares_at_the_fermi_level_percent": {"Ti 3d": 80, "Rh 4d": 9, "P 3p": 3, "the rest": 8}, "states_at_the_fermi_level_per_eV_per_atom_of_its_element": {"Ti 3d": 1.19, "Rh 4d": 0.4, "P 3p": 0.07}}, "structure": {"cell": {"a": 3.61, "c": 6.607}, "sites": [["Ti", "1a", 0, 0, 0], ["Ti", "2g", 0, 0.5, 0.3498], ["Rh", "1b", 0.5, 0.5, 0], ["P", "2g", 0, 0.5, 0.7257]], "relaxed_in": "r²SCAN", "starting_structure": "a calculated one from the Open Quantum Materials Database"}, "ground_state": {"method": "r²SCAN", "program": "our DFT code", "energy_above_hull_meV_per_atom": 73, "magnetic_order": "none"}, "notes_on_the_results": {"notes": ["Within 1.5 eV of the Fermi level the density of states, per eV and atom and averaged over about 0.1 eV, is highest (1.32) at +0.90 eV. Within 1.5 eV of the Fermi level it is lowest (0.37) at the lower end of that range."]}, "run_times": {"this_property": ["Our DFT code, r²SCAN single point with density of states (6 atoms, 600 k-points, 3,240-point k-mesh for the density of states): 73 s on 4 vCPUs (AMD EPYC)."]}}